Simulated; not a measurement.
{"formula": "CaMgAu2Zn2", "space_group": "P-3m1", "property": "optical response and colour of a metal", "method": {"name": "r²SCAN", "program": "dft", "known_error": "In our tests on 21 metals, its reflectance near 633 nm missed the measured one by 4 percentage points in the median, but by 19 to 28 in copper, TiN and AuAl₂, and in an earlier test by 38 in VN."}, "notes": ["The spectrum is that of independent particles, without local fields or spin–orbit coupling. The free electrons' damping isn't calculated, but taken as 0.1 eV. The transitions between bands are smeared by 0.1 eV, and their lifetimes, which would smooth peaks and dips, are left out.", "A reflectance is a flat surface's at normal incidence, and the colour is that of its mirror reflection in daylight. They and ε are means over polarisations. The film is free-standing and has that mean ε, and the sunlight is AM1.5G. The sphere is far smaller than the wavelength, and a value for a range is a mean over photon energy. The dip is the lowest clear local minimum from 390 to 750 nm, and its place is only rough.", "r²SCAN puts the filled d bands of Au too high, so any transitions from them begin too low, in a true metal by some tenths of an eV.", "The lowest plasmon is taken as the first energy at which ε₁ rises through zero with an ε₂ under 2, or under 5 if that zero is sharp. The strongest peak of energy loss can lie far higher. Over 8 eV ε₁ often grazes zero, so the plasmon can be many eV wide, and another zero could have counted. Its energy hasn't been tested against measurement."], "structure": {"cell": {"a": 4.468, "c": 6.772}, "sites": [["Ca", "1a", 0, 0, 0], ["Mg", "1b", 0, 0, 0.5], ["Au", "2d", "1/3", "2/3", 0.2881], ["Zn", "2d", "1/3", "2/3", 0.7025]], "relaxed_in": "r²SCAN", "starting_structure": "a calculated one from the Alexandria database"}, "values": {"unscreened_plasma_energy_of_free_electrons_eV": 6.57, "least_unscreened_plasma_energy_over_polarisations_eV": 5.56, "polarisation_of_plasmon_and_onset": "across c", "lowest_plasmon_eV": 8.64, "interband_onset_eV": null, "reflectance_percent": {"450 nm": 39, "550 nm": 68, "633 nm": 70, "650 nm": 70}, "permittivity_at_633_nm": {"ε1": -12, "ε2": 12}, "dip_in_reflectance": {"wavelength_nm": 450, "reflectance_percent": 39}, "interband_ε2": {"0.5 eV": 47, "0.75 eV": 22, "1 eV": 22, "1.25 eV": 19, "1.5 eV": 14, "2 eV": 10, "3 eV": 12, "5 eV": 5.0}, "plasmonic_quality_−ε1/ε2_at_633_nm": 1.0, "colour_CIELAB": {"L*": 85, "a*": -6, "b*": 20, "C*": 21}, "sunlight_absorbed_by_an_opaque_piece_percent": 29, "daylight_through_a_10_nm_film_percent": 40, "width_of_hyperbolic_range_eV": 0.0, "absorption_of_a_small_sphere_in_water_um2_per_um3": {"400 to 700 nm": 24, "700 to 1350 nm": 4.5}, "mean_interband_ε2_from_800_to_2500_nm": 22}, "ground_state": {"method": "r²SCAN", "program": "dft", "energy_above_hull_meV_per_atom": 0, "magnetic_order": "none"}, "notes_on_the_results": {"notes": ["The free electrons' plasma energy is 6.57 eV (7.0 across c and 5.6 along c). The plasmon is given for light polarised across c, where the crystal conducts best. That polarisation's ε₁ first rises through zero at 2.77 eV, but with an ε₂ of 6.8 that is too damped to count as a plasmon. The lowest zero that is sharp, or has little loss, is the plasmon at 8.64 eV.", "Up to 8 eV, the mean ε₂ of the transitions between bands has local peaks of 13 at 3.1 eV and 5.0 at 5.1 eV. For light polarised across c, the ε₂ of the transitions between bands is already over 1 at 0.3 eV, the lowest energy that is looked at, so no onset is given. A clear window, in which it stays under 1 just above the plasmon, is looked for only where the plasmon lies under 5 eV.", "At 633 nm, by axis, ε is −14 + 12i across c and −7.4 + 11i along c. Depending on the polarisation, it reflects 74% across c and 61% along c, a contrast of 13 points.", "Between 0.5 and 5 eV, a small sphere of it in water absorbs with its most prominent peak at 4.12 eV, where its cross-section for each volume is 119 μm² per μm³ and ε is −3.0 + 3.3i for the polarisation that absorbs most. The sphere's plasmon needs ε₁ near −3.5 and a small ε₂.", "From 4.82 eV to 5.04 eV, ε₁ is negative for one polarisation and positive for another, and that is the widest of several such stretches. But to count as hyperbolic it has to be larger in size than ε₂ in both, and no such range is 0.05 eV wide. Within that stretch it comes nearest at 4.92 eV, where ε is −1.4 + 5.0i across c and 0.21 + 4.7i along c."]}, "run_times": {"this_property": ["r²SCAN single point with independent-particle optics (6 atoms, 700 k-points, 82 bands, k·p interpolation between the k-points): 52 s on 4 vCPUs (AMD EPYC)."]}}